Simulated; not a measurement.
{"formula": "Cs3Ge2Br3Cl4", "space_group": "Imm2", "property": "band gap", "method": {"name": "HSE06, without phonons or spin–orbit coupling, but for the values that name the coupling", "program": "dft", "known_error": "In our tests on 31 oxides and halides of Zn, Cd, Ga, In, Ge, Sn or Sb, HSE06's gap was nearly always narrower than the measured one, by 0.55 eV on average."}, "notes": ["Coordinates of k are in the reciprocal axes of the conventional cell."], "values": {"band_gap_eV": 1.76, "gap_type": "direct", "valence_top_at": "zone-boundary point k = (0.5, 0, 0.5)", "conduction_bottom_at": "zone-boundary point k = (0.5, 0, 0.5)", "least_direct_gap_eV": 1.76, "band_gap_with_spin_orbit_eV": 1.74}, "structure": {"cell": {"a": 5.465, "b": 28.032, "c": 5.35}, "sites": [["Cs", "2a", 0, 0, 0], ["Cs", "4d", 0, 0.184, 0.0038], ["Ge", "4d", 0, 0.3985, 0.0243], ["Br", "2b", 0, 0.5, -0.0006], ["Br", "4d", 0, 0.0974, 0.499], ["Cl", "4d", 0, 0.306, 0.0183], ["Cl", "4d", 0, 0.4005, 0.4664]], "relaxed_in": "r²SCAN+rVV10", "starting_structure": "a calculated one from the Alexandria database"}, "ground_state": {"method": "r²SCAN+rVV10", "program": "dft", "energy_above_hull_meV_per_atom": 18, "band_gap_eV": 1.36, "magnetic_order": "none"}, "notes_on_the_results": {"notes": ["The gap with spin–orbit coupling is HSE06's, less the 0.02 eV that the coupling takes from the gap in r²SCAN on this structure."]}, "run_times": {"this_property": ["HSE06 single point with band energies (12 atoms, 35 k-points, bands at 3 k-points): 22 s on 16 vCPUs (AMD EPYC).", "r²SCAN single point, 2 runs (12 atoms): 12 s (25 k-points) and 31 s (100 k-points) on 4 vCPUs (Intel Xeon).", "r²SCAN single point with band energies (12 atoms, 25 k-points, bands at 47 k-points): 7 s on 16 vCPUs (AMD EPYC).", "r²SCAN single point with band energies (12 atoms, 25 k-points, bands at 9 k-points): 8 s on 4 vCPUs (AMD EPYC).", "r²SCAN+SOC single point with band energies (12 atoms, 25 k-points, with a search for the band edges over many further k-points): 28 s on 16 vCPUs (AMD EPYC).", "Together these used 19 vCPU-minutes.", "Of these, the runs added for a study of the band edges with spin–orbit coupling (methods run: r²SCAN, r²SCAN+SOC) used 13 vCPU-minutes.", "A calculation may also rest on runs that weren't added for it."]}}